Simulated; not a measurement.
{"formula": "LiAg2VS4", "space_group": "I-42m", "property": "relaxed structure and formation energy", "method": {"name": "r²SCAN", "program": "dft", "known_error": "On compounds other than oxides and halides in our tests, it missed measured formation enthalpies by 0.06 eV per atom and volumes by 1.6% on average. Its competing phases and elements may have used any of our builds. Put on one zero, their energies agreed within 0.13 meV per atom in nine of ten, but about one magnetic run in fifty ended in another state."}, "notes": ["A learned potential took the relaxation's first steps, and DFT finished it. No distortion of lower symmetry was looked for, except any that an order of spins or orbitals brings, so the crystal may be unstable against one.", "The hull is built from a list of measured and predicted phases of these elements, in the same method. Most of those were relaxed by a learned potential and then loosely by DFT, which in a few left the potential's cell as it was.", "In our tests the cohesive energies of 22 transition metals missed by 0.4 eV per atom on average, and a compound carries its elements' errors in proportion.", "The formation energy is relative to bcc Li, fcc Ag, bcc V and orthorhombic S₈.", "r²SCAN puts Cu's and Ag's filled d levels too high, so such a compound's gap is typically 0.6 to 1.1 eV too narrow, and can close."], "caution": "Some of these results are doubtful; see the notes after them.", "structure": {"cell": {"a": 5.62, "c": 10.996}, "sites": [["Li", "2a", 0, 0, 0], ["Ag", "4d", 0, 0.5, 0.25], ["V", "2b", 0, 0, 0.5], ["S", "8i", 0.2255, 0.2255, 0.3896]], "relaxed_in": "r²SCAN", "before_relaxation": {"source": "a calculated one from the Alexandria database", "space_group": "I-42m", "cell": {"a": 5.662, "c": 11.048}, "sites": [["Li", "2a", 0, 0, 0], ["Ag", "4d", 0, 0.5, 0.25], ["V", "2b", 0, 0, 0.5], ["S", "8i", 0.2255, 0.2255, 0.3897]]}}, "values": {"formation_energy_eV_per_atom": -0.744, "energy_above_hull_meV_per_atom": 7, "cohesive_energy_eV_per_atom": 3.72, "band_gap_eV": 0.55, "gap_is_direct": false, "least_direct_gap_eV": 0.87, "density_g_per_cm3": 3.84, "volume_Å3_per_atom": 21.71, "magnetic_order": "none", "dimensions_of_bonding": 3, "is_polar": false, "nearest_neighbours_Å": {"V–S": 2.16, "Li–S": 2.5, "Ag–S": 2.52}, "neighbours": {"Li": "4 S at 2.50 Å [LiS₄ tetrahedron, angles 104 to 122°]", "Ag": "4 S at 2.52 Å [AgS₄ tetrahedron, angles 105 to 112°]", "V": "4 S at 2.16 Å [VS₄ tetrahedron]", "S": "1 V at 2.16 Å, 1 Li at 2.50 Å and 2 Ag at 2.52 Å"}, "shortest_distances_of_other_pairs_Å": {"Li–Ag": 3.93, "Ag–V": 3.93, "Li–V": 3.97, "Ag–Ag": 3.97}, "lowest_mixture_of_other_formulas": [{"formula": "Ag3VS4", "space_group": "Pmn2_1", "share_of_atoms": 0.667, "formation_energy_eV_per_atom": -0.497, "structure_is_from": "our own calculations"}, {"formula": "Li3VS4", "space_group": "P-43m", "share_of_atoms": 0.333, "formation_energy_eV_per_atom": -1.26, "structure_is_from": "the Materials Project"}], "energy_above_that_mixture_meV_per_atom": 7}, "notes_on_the_results": {"notes": ["With a gap as narrow as this crystal's, r²SCAN can put the wrong valley lowest, as it does in Ge.", "Through its 4 S, Li shares corners with 8 Ag and 4 V. Through its 4 S, Ag shares corners with 4 Li, 4 Ag (Ag–S–Ag 104°) and 4 V. Through its 4 S, V shares corners with 4 Li and 8 Ag.", "Another structure of this formula, one from our own calculations in space group I-4, lies 1 meV per atom below the crystal, which counts as a tie, and has nearly the same volume.", "No lower state came from starting with parallel spins.", "The band gap is indirect, from the zone-boundary point k = (0.5, 0.5, 0) to the zone-boundary point k = (0, 0, 1). The least direct gap lies at the zone-boundary point k = (0, 0, 1). Here k is in the reciprocal axes of the conventional cell."]}, "run_times": {"relaxation_and_ground_state": ["The learned potential PET-OMat, first guess at the structure, which DFT may not use (8 atoms): 7 s on 4 vCPUs (Intel Xeon).", "r²SCAN single point, 5 runs (8 atoms): from 5 s (75 k-points, light settings) to 18 s (245 k-points) on 4 vCPUs (Intel Xeon), summing to 63 s.", "r²SCAN relaxation (8 atoms, 147 k-points, 5 steps): 17 s on 4 vCPUs (Intel Xeon).", "r²SCAN single point with band energies, 2 runs (8 atoms, 147 k-points): 8 s (bands at 7 k-points) and 19 s (bands at 92 k-points) on 4 vCPUs (Intel Xeon).", "Together these used 7.6 vCPU-minutes."]}}